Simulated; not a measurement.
{"formula": "Y6UO12", "space_group": "R-3", "property": "lattice thermal conductivity", "of": {"temperature_K": 300}, "method": {"name": "the phonons' Boltzmann equation with three-phonon, four-phonon and isotope scattering, and wave-like tunnelling between branches, on forces from r²SCAN", "program": "The DFT code, phono3py 4.13 and FourPhonon 1.3, with our own scripts for the force constants", "known_error": "In our test of r²SCAN near 300 K on 44 crystals that are bonded in three dimensions, it lay typically 13% above single crystals' measured values and 50% above polycrystals', and one in ten was off by a factor of 2."}, "notes": ["The crystal is taken as perfectly ordered, and any mixing of its elements on one kind of site, as in a solid solution, would usually lower the conductivity, and greatly if their masses differ widely.", "The conductivity is a mean over directions, for the perfect lattice as it is at 0 K, whether or not that survives to this temperature.", "The force constants were fitted to the forces in 74 randomly displaced supercells, with Born charges found by perturbation theory with r²SCAN.", "The strongest bonds set the cubic forces' share, which says little of a loosely held atom.", "The carriers' medians are weighted by the heat that each mode carries, and that of the free path needn't be the product of the other two. These medians follow whichever modes still carry the heat, so more scattering can raise them.", "Branches are counted from the lowest at each wavevector.", "The phonons' mesh has 375 wavevectors, and a listed mode's share of the heat is that of all its equivalent wavevectors together. The modes nearest Γ also stand for the longer waves that the mesh misses, so their shares, and those of the lowest frequencies, depend on the mesh.", "Tunnelling between branches is in the conductivity, and is left out of the shares of the heat and of the medians.", "An element's sites are numbered in the order in which the structure lists them.", "Wavevectors q are in the reciprocal axes of the conventional cell. After ≡ comes the shortest equivalent one.", "The vibrations are calculated without spin–orbit coupling, which can shift them with such heavy atoms.", "The remaining notes are on the crystal's structure and ground state.", "Where empty 5f levels set the gap, that in r²SCAN can be far narrower than a hybrid functional's, and we haven't tested it against measurement.", "With spin–orbit coupling a gap in r²SCAN is usually too narrow, so it needn't be nearer the real one than the gap without."], "structure": {"cell": {"a": 9.945, "c": 9.373}, "sites": [["Y", "18f", 0.0376, 0.2511, 0.6417], ["U", "3a", 0, 0, 0], ["O", "18f", 0.03, 0.2205, 0.3978], ["O", "18f", 0.0358, 0.1958, 0.887]], "relaxed_in": "r²SCAN", "starting_structure": "a calculated one from the Materials Project"}, "values": {"conductivity_W_per_m_K": 4.8, "conductivity_by_axis_W_per_m_K": {"a": 4.4, "b": 4.4, "c": 5.7}, "isotopically_pure_conductivity_W_per_m_K": 4.8, "conductivity_in_100_nm_grains_W_per_m_K": 3.3, "conductivity_by_axis_within_one_100_nm_grain_W_per_m_K": {"a": 3.0, "b": 3.0, "c": 3.7}, "frequency_below_which_heat_is_carried_in_100_nm_grains_cm-1": {"50%": 71, "90%": 255}, "percent_of_heat_by_the_lowest_three_branches_in_100_nm_grains": 71, "lattice_thermal_diffusivity_mm2_per_s": 2.0, "isochoric_heat_capacity_MJ_per_m3_K": 2.37, "heat_carriers": {"median_free_path_nm": 46, "median_speed_km_per_s": 3.2, "median_lifetime_ps": 12, "percent_of_heat_capacity_that_carries_half_the_heat": 0.57}, "frequency_below_which_heat_is_carried_cm-1": {"50%": 60, "90%": 173}, "percent_of_heat_by_frequency_cm-1": {"0 to 50": 40, "50 to 100": 42, "100 to 150": 7, "150 to 200": 2, "200 to 250": 2, "250 to 300": 1, "300 to 350": 1, "over 350": 4}, "percent_of_heat_by_branch": {"1": 22, "2": 36, "3": 23, "4": 2, "5": 1, "6": 1, "7 to 57": 15}, "modes_that_carry_the_most_heat": [{"branch": 2, "at": "q = (1/5, 0, 0)", "equivalent_wavevectors": 6, "frequency_cm-1": 26, "speed_km_per_s": 3.5, "lifetime_ps": 68, "percent_of_heat": 8.7}, {"branch": 3, "at": "q = (0, 1/5, 1/5)", "equivalent_wavevectors": 6, "frequency_cm-1": 66, "speed_km_per_s": 5.9, "lifetime_ps": 17, "percent_of_heat": 5.2}, {"branch": 3, "at": "q = (1/5, 0, 0)", "equivalent_wavevectors": 6, "frequency_cm-1": 47, "speed_km_per_s": 5.9, "lifetime_ps": 13, "percent_of_heat": 4.6}, {"branch": 3, "at": "q = (0, 0, 1/5)", "equivalent_wavevectors": 2, "frequency_cm-1": 46, "speed_km_per_s": 6.3, "lifetime_ps": 26, "percent_of_heat": 3.6}, {"branch": 2, "at": "q = (1/5, 0, 1/5)", "equivalent_wavevectors": 6, "frequency_cm-1": 38, "speed_km_per_s": 3.4, "lifetime_ps": 29, "percent_of_heat": 3.0}, {"branch": 3, "at": "q = (1/5, 0, 1/5)", "equivalent_wavevectors": 6, "frequency_cm-1": 61, "speed_km_per_s": 5.5, "lifetime_ps": 11, "percent_of_heat": 2.9}, {"branch": 2, "at": "q = (0, 0, 1/5)", "equivalent_wavevectors": 2, "frequency_cm-1": 24, "speed_km_per_s": 3.3, "lifetime_ps": 69, "percent_of_heat": 2.7}, {"branch": 1, "at": "q = (0, 0, 1/5)", "equivalent_wavevectors": 2, "frequency_cm-1": 24, "speed_km_per_s": 3.3, "lifetime_ps": 69, "percent_of_heat": 2.7}], "heat_capacity_weighted_anharmonic_linewidth_percent_of_frequency": 2.1, "cubic_forces_at_classical_thermal_displacements_percent_of_harmonic": 14, "four_phonon_percent_of_heat_carrying_phonons_scattering": 12, "tunnelling_percent_of_conductivity": 10}, "ground_state": {"method": "r²SCAN", "program": "dft", "energy_above_hull_meV_per_atom": 0, "magnetic_order": "none"}, "notes_on_the_results": {"notes": ["The conductivity would be 13% higher without four-phonon scattering, and unchanged in the relaxation-time approximation.", "Our own correction for the longest sound waves, which phono3py's mesh samples poorly, gives 16% of the conductivity.", "The grains' walls are taken to scatter every phonon. The conductivity in grains includes 0.48 W/(m K) of tunnelling, which was calculated again with the walls' scattering added to the modes' widths. The values by axis within one grain include tunnelling.", "Tunnelling isn't calculated again for the mean values without four-phonon scattering and with one isotope of each element, but is held at 0.49 W/(m K).", "By the fitted force constants, the lowest optical mode at Γ is 116 cm⁻¹, with 85% of its kinetic energy on Y and 15% on O; and the lowest mode of the waves that double the cell, at q = (0, 1/2, 1) ≡ (1/2, 1/2, 0), is 65 cm⁻¹, with 73% of its kinetic energy on Y and 27% on O (16% on O2 and 11% on O1). A mode can be low because its atoms are heavy, so these shares needn't show which atom is held most loosely.", "A separate calculation of its harmonic spectrum, by frozen waves, found no imaginary mode at its own wavevectors."]}, "run_times": {"this_property": ["Drawing of randomly displaced supercells: 3 s on 4 vCPUs (AMD EPYC).", "r²SCAN single point, 64 runs: from 9 s (57 atoms, 2×2×2 k-mesh) to 32 s (95 atoms, 2×2×2 k-mesh) on 16 vCPUs (AMD EPYC), summing to 15 min.", "r²SCAN single point, 14 runs (57 atoms, 4 k-points): 19 to 22 s each on 4 vCPUs (AMD EPYC), summing to 4.8 min.", "r²SCAN DFPT permittivity and Born charges with their ground state (19 atoms, 4×4×4 k-mesh, 4×4×4 k-mesh for the field's response in a reduced basis): 1.7 min on 16 vCPUs (AMD EPYC).", "phono3py and FourPhonon, phonon Boltzmann transport with three-phonon scattering and randomly sampled four-phonon processes, after a fit of force constants to given forces (19 atoms, 375 three-phonon q-points): 4.5 min on 16 vCPUs (AMD EPYC).", "Together these used 6.0 vCPU-hours."]}}